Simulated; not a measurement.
{"series": "Ions by the loss of Br from GeBr3X, in the gas", "what_changes": "the ligand X", "about": "These values are gathered from the members' own records, and the series may have further members that aren't given here. A pair of members is compared in the methods that have both. The methods disagree on it if two put it in opposite orders, each by more than any stated margin, and it's otherwise too close to tell if one is within that margin. Signs are counted likewise. A percentage is null where the mean size is within the margin. Agreement between methods doesn't show that they're right.", "quantities": [{"quantity": "the threshold at 0 K of dissociative attachment, with the electron on what is lost, in eV", "methods_and_checks": ["A threshold is the least energy that an electron has to bring for the parts at rest, with no barrier or resonance calculated, and a negative one means that the step gives out energy. Single points in PySCF, in a triple-zeta basis with diffuse functions (quadruple zeta for CCSD(T)), on ωB97X-D3(BJ) structures, with a shared spin–orbit shift and, unless the value is vertical, zero-point energy. A member may never have been made. Each ion has the lowest form that any start reached. Other isomers weren't searched for, and may lie lower. Thresholds of attachment aren't checked against measurements."], "members": [{"member": "e⁻ + GeHBr3 → GeHBr2 + Br⁻ (X = H)", "ωB97M-V": -0.04, "PBE0-D3(BJ)": -0.01, "r²SCAN-D4": -0.1, "B2GP-PLYP-D3(BJ)": 0.05, "CCSD(T)": 0.03}, {"member": "e⁻ + GeMeBr3 → GeMeBr2 + Br⁻ (X = Me)", "ωB97M-V": 0.03, "PBE0-D3(BJ)": 0.06, "r²SCAN-D4": -0.03, "B2GP-PLYP-D3(BJ)": 0.12, "CCSD(T)": 0.11}, {"member": "e⁻ + GeFBr3 → GeFBr2 + Br⁻ (X = F)", "ωB97M-V": -0.16, "PBE0-D3(BJ)": -0.13, "r²SCAN-D4": -0.21, "B2GP-PLYP-D3(BJ)": -0.06, "CCSD(T)": -0.06}, {"member": "e⁻ + GeClBr3 → GeClBr2 + Br⁻ (X = Cl)", "ωB97M-V": -0.22, "PBE0-D3(BJ)": -0.2, "r²SCAN-D4": -0.3, "B2GP-PLYP-D3(BJ)": -0.13, "CCSD(T)": -0.13}, {"member": "e⁻ + GeBr4 → GeBr3 + Br⁻ (X = Br)", "ωB97M-V": -0.26, "PBE0-D3(BJ)": -0.24, "r²SCAN-D4": -0.34, "B2GP-PLYP-D3(BJ)": -0.17, "CCSD(T)": -0.17}, {"member": "e⁻ + GeBr3I → GeBr2I + Br⁻ (X = I)", "ωB97M-V": -0.31, "PBE0-D3(BJ)": -0.29, "r²SCAN-D4": -0.39, "B2GP-PLYP-D3(BJ)": -0.22, "CCSD(T)": -0.24}], "agreement": {"margin": 0.05, "all methods": {"on_each_member's_sign": {"agree": 4, "disagree": 0, "too_close_to_tell": 2}, "on_each_pair's_order": {"agree": 13, "disagree": 0, "too_close_to_tell": 2}}, "PBE0-D3(BJ) against ωB97M-V": {"on_each_member's_sign": {"agree": 4, "disagree": 0, "too_close_to_tell": 2}, "on_each_pair's_order": {"agree": 13, "disagree": 0, "too_close_to_tell": 2}, "mean_difference": 0.025, "mean_absolute_difference_as_percent_of_the_mean_size": 14.7, "mean_absolute_difference_in_changes_between_members_as_percent_of_their_mean_size": 3.7}, "r²SCAN-D4 against ωB97M-V": {"on_each_member's_sign": {"agree": 4, "disagree": 0, "too_close_to_tell": 2}, "on_each_pair's_order": {"agree": 13, "disagree": 0, "too_close_to_tell": 2}, "mean_difference": -0.0683, "mean_absolute_difference_as_percent_of_the_mean_size": 40.2, "mean_absolute_difference_in_changes_between_members_as_percent_of_their_mean_size": 9.5}, "B2GP-PLYP-D3(BJ) against ωB97M-V": {"on_each_member's_sign": {"agree": 4, "disagree": 0, "too_close_to_tell": 2}, "on_each_pair's_order": {"agree": 13, "disagree": 0, "too_close_to_tell": 2}, "mean_difference": 0.0917, "mean_absolute_difference_as_percent_of_the_mean_size": 53.9, "mean_absolute_difference_in_changes_between_members_as_percent_of_their_mean_size": 2.1}, "CCSD(T) against ωB97M-V": {"on_each_member's_sign": {"agree": 4, "disagree": 0, "too_close_to_tell": 2}, "on_each_pair's_order": {"agree": 13, "disagree": 0, "too_close_to_tell": 2}, "mean_difference": 0.0833, "mean_absolute_difference_as_percent_of_the_mean_size": 49.0, "mean_absolute_difference_in_changes_between_members_as_percent_of_their_mean_size": 9.1}}}, {"quantity": "the threshold at 0 K of dissociative ionisation, in eV", "methods_and_checks": ["A threshold is the least energy that an electron has to bring for the parts at rest, with no barrier or resonance calculated, and a negative one means that the step gives out energy. Single points in PySCF, in a triple-zeta basis with diffuse functions (quadruple zeta for CCSD(T)), on ωB97X-D3(BJ) structures, with a shared spin–orbit shift and, unless the value is vertical, zero-point energy. A member may never have been made. Each ion has the lowest form that any start reached. Other isomers weren't searched for, and may lie lower. The check that follows covers only the members that are marked as within it. On 16 measured thresholds of dissociative ionisation (of halomethanes, three hydrides and three carbonyls), ωB97M-V is off by a mean of 0.25 eV (2.1%), which passes the limit of 3% that was set beforehand, as do its trends."], "members": [{"member": "e⁻ + GeHBr3 → GeHBr2⁺ + Br + 2 e⁻ (X = H)", "ωB97M-V": 11.13, "PBE0-D3(BJ)": 11.22, "r²SCAN-D4": 11.26, "B2GP-PLYP-D3(BJ)": 11.17, "CCSD(T)": 11.19}, {"member": "e⁻ + GeMeBr3 → GeMeBr2⁺ + Br + 2 e⁻ (X = Me)", "ωB97M-V": 10.74, "PBE0-D3(BJ)": 10.81, "r²SCAN-D4": 10.85, "B2GP-PLYP-D3(BJ)": 10.79, "CCSD(T)": 10.82}, {"member": "e⁻ + GeFBr3 → GeFBr2⁺ + Br + 2 e⁻ (X = F)", "ωB97M-V": 11.63, "PBE0-D3(BJ)": 11.71, "r²SCAN-D4": 11.76, "B2GP-PLYP-D3(BJ)": 11.67, "CCSD(T)": 11.69}, {"member": "e⁻ + GeClBr3 → GeClBr2⁺ + Br + 2 e⁻ (X = Cl)", "ωB97M-V": 11.25, "PBE0-D3(BJ)": 11.32, "r²SCAN-D4": 11.35, "B2GP-PLYP-D3(BJ)": 11.29, "CCSD(T)": 11.3}, {"member": "e⁻ + GeBr4 → GeBr3⁺ + Br + 2 e⁻ (X = Br)", "ωB97M-V": 11.1, "PBE0-D3(BJ)": 11.16, "r²SCAN-D4": 11.19, "B2GP-PLYP-D3(BJ)": 11.13, "CCSD(T)": 11.15}, {"member": "e⁻ + GeBr3I → GeBr2I⁺ + Br + 2 e⁻ (X = I)", "ωB97M-V": 10.88, "PBE0-D3(BJ)": 10.92, "r²SCAN-D4": 10.94, "B2GP-PLYP-D3(BJ)": 10.88, "CCSD(T)": 10.89}], "agreement": {"margin": 0.05, "all methods": {"on_each_member's_sign": {"agree": 6, "disagree": 0}, "on_each_pair's_order": {"agree": 14, "disagree": 0, "too_close_to_tell": 1}}, "PBE0-D3(BJ) against ωB97M-V": {"on_each_member's_sign": {"agree": 6, "disagree": 0}, "on_each_pair's_order": {"agree": 14, "disagree": 0, "too_close_to_tell": 1}, "mean_difference": 0.0683, "mean_absolute_difference_as_percent_of_the_mean_size": 0.6, "mean_absolute_difference_in_changes_between_members_as_percent_of_their_mean_size": 5.5}, "r²SCAN-D4 against ωB97M-V": {"on_each_member's_sign": {"agree": 6, "disagree": 0}, "on_each_pair's_order": {"agree": 14, "disagree": 0, "too_close_to_tell": 1}, "mean_difference": 0.103, "mean_absolute_difference_as_percent_of_the_mean_size": 0.9, "mean_absolute_difference_in_changes_between_members_as_percent_of_their_mean_size": 8.6}, "B2GP-PLYP-D3(BJ) against ωB97M-V": {"on_each_member's_sign": {"agree": 6, "disagree": 0}, "on_each_pair's_order": {"agree": 14, "disagree": 0, "too_close_to_tell": 1}, "mean_difference": 0.0333, "mean_absolute_difference_as_percent_of_the_mean_size": 0.3, "mean_absolute_difference_in_changes_between_members_as_percent_of_their_mean_size": 5.0}, "CCSD(T) against ωB97M-V": {"on_each_member's_sign": {"agree": 6, "disagree": 0}, "on_each_pair's_order": {"agree": 14, "disagree": 0, "too_close_to_tell": 1}, "mean_difference": 0.0517, "mean_absolute_difference_as_percent_of_the_mean_size": 0.5, "mean_absolute_difference_in_changes_between_members_as_percent_of_their_mean_size": 7.0}}}, {"quantity": "the threshold at 0 K of dissociative attachment, with the electron on what remains, in eV", "methods_and_checks": ["A threshold is the least energy that an electron has to bring for the parts at rest, with no barrier or resonance calculated, and a negative one means that the step gives out energy. Single points in PySCF, in a triple-zeta basis with diffuse functions (quadruple zeta for CCSD(T)), on ωB97X-D3(BJ) structures, with a shared spin–orbit shift and, unless the value is vertical, zero-point energy. A member may never have been made. Each ion has the lowest form that any start reached. Other isomers weren't searched for, and may lie lower. Thresholds of attachment aren't checked against measurements."], "members": [{"member": "e⁻ + GeHBr3 → GeHBr2⁻ + Br (X = H)", "ωB97M-V": 0.04, "PBE0-D3(BJ)": 0.22, "r²SCAN-D4": 0.23, "B2GP-PLYP-D3(BJ)": 0.21, "CCSD(T)": 0.14}, {"member": "e⁻ + GeMeBr3 → GeMeBr2⁻ + Br (X = Me)", "ωB97M-V": 0.25, "PBE0-D3(BJ)": 0.45, "r²SCAN-D4": 0.45, "B2GP-PLYP-D3(BJ)": 0.42, "CCSD(T)": 0.34}, {"member": "e⁻ + GeFBr3 → GeFBr2⁻ + Br (X = F)", "ωB97M-V": -0.8, "PBE0-D3(BJ)": -0.6, "r²SCAN-D4": -0.59, "B2GP-PLYP-D3(BJ)": -0.62, "CCSD(T)": -0.64}, {"member": "e⁻ + GeClBr3 → GeClBr2⁻ + Br (X = Cl)", "ωB97M-V": -0.86, "PBE0-D3(BJ)": -0.68, "r²SCAN-D4": -0.68, "B2GP-PLYP-D3(BJ)": -0.69, "CCSD(T)": -0.73}, {"member": "e⁻ + GeBr4 → GeBr3⁻ + Br (X = Br)", "ωB97M-V": -0.89, "PBE0-D3(BJ)": -0.71, "r²SCAN-D4": -0.72, "B2GP-PLYP-D3(BJ)": -0.73, "CCSD(T)": -0.78}, {"member": "e⁻ + GeBr3I → GeBr2I⁻ + Br (X = I)", "ωB97M-V": -0.92, "PBE0-D3(BJ)": -0.74, "r²SCAN-D4": -0.75, "B2GP-PLYP-D3(BJ)": -0.74, "CCSD(T)": -0.81}], "agreement": {"margin": 0.05, "all methods": {"on_each_member's_sign": {"agree": 5, "disagree": 0, "too_close_to_tell": 1}, "on_each_pair's_order": {"agree": 12, "disagree": 0, "too_close_to_tell": 3}}, "PBE0-D3(BJ) against ωB97M-V": {"on_each_member's_sign": {"agree": 5, "disagree": 0, "too_close_to_tell": 1}, "on_each_pair's_order": {"agree": 13, "disagree": 0, "too_close_to_tell": 2}, "mean_difference": 0.187, "mean_absolute_difference_as_percent_of_the_mean_size": 29.8, "mean_absolute_difference_in_changes_between_members_as_percent_of_their_mean_size": 1.8}, "r²SCAN-D4 against ωB97M-V": {"on_each_member's_sign": {"agree": 5, "disagree": 0, "too_close_to_tell": 1}, "on_each_pair's_order": {"agree": 13, "disagree": 0, "too_close_to_tell": 2}, "mean_difference": 0.187, "mean_absolute_difference_as_percent_of_the_mean_size": 29.8, "mean_absolute_difference_in_changes_between_members_as_percent_of_their_mean_size": 3.4}, "B2GP-PLYP-D3(BJ) against ωB97M-V": {"on_each_member's_sign": {"agree": 5, "disagree": 0, "too_close_to_tell": 1}, "on_each_pair's_order": {"agree": 12, "disagree": 0, "too_close_to_tell": 3}, "mean_difference": 0.172, "mean_absolute_difference_as_percent_of_the_mean_size": 27.4, "mean_absolute_difference_in_changes_between_members_as_percent_of_their_mean_size": 1.5}, "CCSD(T) against ωB97M-V": {"on_each_member's_sign": {"agree": 5, "disagree": 0, "too_close_to_tell": 1}, "on_each_pair's_order": {"agree": 13, "disagree": 0, "too_close_to_tell": 2}, "mean_difference": 0.117, "mean_absolute_difference_as_percent_of_the_mean_size": 18.6, "mean_absolute_difference_in_changes_between_members_as_percent_of_their_mean_size": 5.1}}}]}